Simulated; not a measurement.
{"fragment": "SiH2CH3", "formula": "SiCH5", "covered_by": "Mo*, 24 in the cell, or 17.7 a nm²", "face": "Mo₃Si(110)", "about": "Part of a network of reactions for the thermal atomic layer deposition of Mo3Si on itself. The slab was cut from the crystal at rev-vdW-DF2's lattice (a = 4.891 Å), and is 6.7 Å thick, with its lowest 44% of atoms held and Si outermost. In rev-vdW-DF2 it had the lowest surface energy of 15 endings of 5 low-index faces that aren't polar, each in its smallest cell, at chemical potentials midway between those of the film's equilibria with its two neighbouring solids. In rev-vdW-DF2's tests of this slab with Cl, CO and an adatom, a finer k-mesh than the energies' moved an energy of adsorption by up to 0.008 eV (0.5%), a wider cell (where the site was the same) by 0.005 eV (0.3%), and more held layers by 0.05 eV (3.1%), where the percentages are of those energies' mean size.", "method": "Plane-wave PAW DFT in our DFT code. rev-vdW-DF2 made the structures and vibrations, from starts that learned potentials proposed, and r²SCAN+rVV10, optB88-vdW and RPBE are single points on those structures. optB88-vdW is close kin to rev-vdW-DF2, so their agreement shows little. RPBE has no dispersion, so it binds large fragments too weakly, to the slab and to each other. A star marks what is adsorbed. Energies are electronic, with no zero-point energy unless they say so. PET-MAD ran with D3 dispersion. The slab is Mo48Si24, with its lowest 32 atoms held, in a cell of 1.35 nm² by 27.5 Å, with a dipole correction. Its k-mesh is 2×2 shifted for structures and 3×3 shifted for energies, which are extrapolated from a Gaussian smearing of 0.2 eV. Each energy had a search for lower electronic states. rev-vdW-DF2's also tested for a magnet, and the other methods have spin only where it found one. In a bond or a structure the slab's atoms are marked (s) and the layer's (l), and z is from the slab's highest atom under the layer alone. Atoms count as bonded within 1.22 times the sum of their covalent radii plus 0.1 Å, and hollows of different stacking aren't told apart. Wavenumbers are with the slab held still, so by the reduced mass the stretch of a bond to one of its atoms is too low, by up to about half where that atom is much the lighter. The layer is held still too, so the stretch of a heavy atom's bond to one of its light atoms can be several times too low. The layer serves as the surface. Its atoms stay near their places in the lowest arrangement found in which all touch the slab, and none of the slab's moves by over about 1.8 Å. Each energy is taken against that layer alone. Whatever the equation names is added to the whole layer. Whether such a layer would form, or last at a process's temperature, isn't tested here.", "the_layer_alone_in_rev-vdW-DF2": {"copies_by_their_bonds": {"Mo to 3 Mo and 3 Si": 8, "Mo to 2 Mo and 2 Si": 8, "Mo to 1 Si": 8}, "contacts_of_bonding_length_between_copies": {"Mo–Mo": 80}}, "known_errors": ["Against 9 binding energies of H, O and small molecules on Ru, Rh and Ir, derived from measurements, the mean absolute error was 0.33 eV (29% of the mean size) in rev-vdW-DF2, 0.49 (43%) in r²SCAN+rVV10, 0.33 (29%) in optB88-vdW and 0.29 (25%) in RPBE. In rev-vdW-DF2, all of them were too strong. RPBE's error is mostly that of NH₃ and two alkanes, which it binds too weakly or not at all. In rev-vdW-DF2, 7 differences between them of over 0.2 eV (0.61 on average) were 25% off, and 100% had the right sign. So rev-vdW-DF2 missed our pass mark (0.2 eV and 25%, with differences under 50% off and 85% right in sign). Trends between faces are barely tested. No measured case had a halogen, a precursor or a large ligand, or was on Mo or a compound.", "That check is of clean faces. Among spectators only two values were checked, water's binding among O on Ru and CO's barrier to burning among O on Rh (with 0.44 of a layer, against the measured 0.5), and the mean absolute error was 0.18 eV (20% of the mean size) in rev-vdW-DF2, 0.33 (37%) in r²SCAN+rVV10, 0.18 (21%) in optB88-vdW and 0.27 (30%) in RPBE. These are too few for a pass.", "A lower arrangement may exist. A fragment that is no step's reactant has seldom had such a start.", "Of 161 random states and tops on covered faces, a search twice as long from another seed found one lower by over 0.1 eV for 29 (18%), by 1.12 eV at most, and only a higher one for 25. It found one for 1 of the 2 that had none.", "In 14 random cases with no spin in the narrower cells, VASP's r²SCAN+rVV10 gave the saddles' heights over their two ends within 0.008 eV of this program's on average (1.0% of their mean size), and 0.04 eV at worst."], "search": "The learned potential PET-MAD relaxed 40 starts, and then 16 changes to the lowest. Another learned potential relaxed the lowest again, with more starts. DFT relaxed 3 of the proposed structures.", "reaction": "CH4(g) + SiH4(g) → SiH2CH3* + 1.5 H2(g)", "its_energy_eV": {"covered": {"rev-vdW-DF2": -1.67, "r²SCAN+rVV10": -1.87, "optB88-vdW": -1.66, "RPBE": -1.08, "range": "0.79 eV, 50% of their mean size (0.21 eV without RPBE)", "signs": "agree"}, "clean": {"rev-vdW-DF2": -1.08, "r²SCAN+rVV10": -1.2, "optB88-vdW": -0.9, "RPBE": -0.41}}, "rise_from_the_clean_face_eV": {"rev-vdW-DF2": -0.59, "r²SCAN+rVV10": -0.67, "optB88-vdW": -0.76, "RPBE": -0.67, "range": "0.17 eV, 25% of their mean size (0.17 eV without RPBE)", "signs": "agree"}, "in_rev-vdW-DF2": {"bonded": "Si to 2 Mo; H to 1 Mo", "bonded_on_the_clean_face": "Si to 2 Mo and 2 Si; H to 1 Mo (×2)", "bonds_to_the_slab_Å": {"Si5–Mo(l)": [2.56, 2.78], "H7–Mo(l)": [1.89]}, "own_bonds_Å": {"C1–H2": 1.1, "C1–H3": 1.1, "C1–H4": 1.1, "C1–Si5": 1.9, "Si5–H6": 1.51, "Si5–H7": 1.66}, "bader_charge_e": -0.38, "bader_charges_e": {"C1": -0.7, "H2": 0.01, "H3": 0.0, "H4": 0.02, "Si5": 1.55, "H6": -0.64, "H7": -0.61}, "work_function_eV": {"the_layer_alone": 4.19, "with_it": 4.3}, "wavenumbers_cm-1": "46 80 132 134 187 237 459 585 656 674 760 861 1218 1281 1394 1407 1449 2051 2922 2999 3010", "structure_Å": "C1 0.00 0.00 5.54; H2 0.94 -0.22 6.08; H3 -0.20 -0.82 4.83; H4 -0.82 0.03 6.28; Si5 0.18 1.66 4.65; H6 0.36 2.69 5.73; H7 -1.41 2.08 4.44; Mo(l) -1.64 1.96 2.57; Mo(l) 1.48 2.30 2.54"}, "doubts": ["Some of these results are doubtful; see the notes after them."], "notes_on_the_results": {"doubts": ["In rev-vdW-DF2 1 of 3 starts of SiH2CH3* didn't stay as they were. The lowest of those became SiHCH3* + H*, 0.07 eV below the given state, which may be short-lived."]}, "run_times": ["a search for a fragment's layers with the learned potential PET-MAD (100 atoms): 3,486 s on 16 vCPUs (AMD EPYC).", "anneals by molecular dynamics, and relaxations with a learned potential, and not DFT (96 atoms): 92 s on one shared H100.", "relaxations with a learned potential, and not DFT, 2 runs (96 to 103 atoms): 1 to 22 s each on one shared H100.", "rev-vdW-DF2 relaxation of a slab in our DFT code, 7 runs (96 to 103 atoms): 214 to 857 s each on 16 vCPUs (AMD EPYC, Intel Xeon).", "rev-vdW-DF2 single point on a slab in our DFT code, with a search for lower electronic states, 4 runs (96 to 103 atoms): 47 to 829 s each on 16 vCPUs (AMD EPYC, Intel Xeon).", "a search for a fragment's poses with the learned potential PET-MAD (103 atoms): 436 s on 16 vCPUs (Intel Xeon).", "r²SCAN+rVV10 single point on a slab in our DFT code, with a search for lower electronic states, 2 runs (96 to 103 atoms): 383 to 429 s each on 16 vCPUs (Intel Xeon).", "optB88-vdW single point on a slab in our DFT code, with a search for lower electronic states, 2 runs (96 to 103 atoms): 109 to 114 s each on 16 vCPUs (AMD EPYC, Intel Xeon).", "RPBE single point on a slab in our DFT code, with a search for lower electronic states, 2 runs (96 to 103 atoms): 61 to 96 s each on 16 vCPUs (AMD EPYC, Intel Xeon).", "rev-vdW-DF2 force constants of an adsorbate by finite differences in our DFT code, 2 runs (103 atoms): 504 to 1,139 s each on 16 vCPUs (Intel Xeon)."]}